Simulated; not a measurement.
{"formula": "CeAu3Al7", "space_group": "R-3c", "property": "magnetic ground state among collinear orders", "method": {"name": "r²SCAN", "program": "dft", "known_error": "On compounds of Ce, Yb and the actinides in our tests, it told rightly whether a magnet has a net moment or is an antiferromagnet in 29 of 41, and gave moments to 30 of 43 that have no magnetic order."}, "notes": ["The moments are spins alone, and a site's is that within a sphere whose radius is about 0.4 of its atom's shortest bond.", "The values with spin–orbit coupling rest on a further run, with no atom moved and the spins started along c. All the others leave it out. A small change in Ce's spin doesn't show that the coupling matters little.", "r²SCAN leaves the 4f electron of trivalent Ce at the Fermi level, which can make an insulator a metal. A partly filled 4f shell has several states in r²SCAN, and a calculation can end in one that is up to 0.1 eV per atom above the lowest.", "r²SCAN can give a metal moments that are too large, or that the real one lacks, and can choose the wrong order.", "The moment on Ce is the spin alone, without the orbital moment, which opposes the spin and is usually larger."], "caution": "Some of these results are doubtful; see the notes after them.", "structure": {"cell": {"a": 8.12, "c": 21.135}, "sites": [["Ce", "6b", 0, 0, 0], ["Au", "18e", 0.3215, 0, 0.25], ["Al", "6a", 0, 0, 0.25], ["Al", "36f", 0.0102, 0.2042, 0.1371]], "relaxed_in": "r²SCAN", "starting_structure": "a measured one from the Crystallography Open Database"}, "values": {"magnetic_order": "antiferromagnetic", "kind_of_order_is_decided_in_this_method": false, "net_moment_μB_per_formula_unit": 0.0, "site_moments_μB": {"Ce": [0.96, -0.96]}, "with_spin_orbit": {"sizes_of_spin_moments_μB": {"Ce": 0.94}}, "without_it_on_the_same_k_points": {"sizes_of_spin_moments_μB": {"Ce": 0.95}}}, "ground_state": {"method": "r²SCAN", "program": "dft", "energy_above_hull_meV_per_atom": 20}, "notes_on_the_results": {"notes": ["By their coarse meshes of k-points, the list's energies can be several meV off.", "The magnetic order is undecided, since the states that were compared may fill their orbitals differently. The values are for the one that ends lowest. Spins are opposed in 1/3 of the Ce–Ce pairs at 5.86 Å and in 2/3 at 8.12 Å. The spins form alternating (012) layers, 5.9 Å apart.", "This is the lowest state found from six collinear starts. The list's distances and energies, per Ce, are from rougher runs with fewer k-points, on the structure relaxed from parallel spins. With the two compared states relaxed and with the full k-points, this state lies 201 meV per Ce below parallel spins. The order that is lowest in the list ends 0.8 meV per Ce above this one. The list leaves out the state without moments, which lies at +314.", "In our runs on such 4f spins, the parallel order and the best opposed one mostly lie within a few meV, so a difference this large probably comes from another filling of the 4f orbitals. So the order is in doubt."]}}